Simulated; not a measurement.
{"formula": "Zr2W3Si4", "space_group": "P2_1/c", "property": "relaxed structure and formation energy", "method": {"name": "r²SCAN", "program": "our DFT code", "known_error": "On alloys and other crystals with few anions or none in our tests, it missed measured formation enthalpies by 0.05 eV per atom and volumes by 1.5% on average. Its competing phases and elements may have used any of our builds. Put on one zero, their energies agreed within 0.13 meV per atom in nine of ten, but about one magnetic run in fifty ended in another state."}, "notes": ["A learned potential took the relaxation's first steps, and DFT finished it. No distortion of lower symmetry was looked for, except any that an order of spins or orbitals brings, so the crystal may be unstable against one.", "The values with spin–orbit coupling rest on a further run, with no atom moved. All the others leave it out. In our tests on six compounds, our DFT code and VASP differed by 0.01 eV per atom on average in the coupling's effect on the formation energy.", "The hull is built from a list of measured and predicted phases of these elements, in the same method. Most of those were relaxed by a learned potential and then loosely by DFT, which in a few left the potential's cell as it was.", "In our tests the cohesive energies of 22 transition metals missed by 0.4 eV per atom on average, and a compound carries its elements' errors in proportion.", "The states at the Fermi level are averaged over about 0.1 eV.", "A label such as W1 counts that element's sites, in the structure's order.", "The formation energy is relative to ω-Zr (lower in r²SCAN than its usual form), bcc W and diamond Si."], "structure": {"cell": {"a": 6.678, "b": 6.738, "c": 6.607, "beta": 109.16}, "sites": [["Zr", "4e", 0.3081, 0.1687, 0.4367], ["W", "2a", 0, 0, 0], ["W", "4e", 0.2542, 0.6621, 0.2507], ["Si", "4e", -0.0007, 0.131, 0.6294], ["Si", "4e", 0.4164, 0.5431, 0.639]], "relaxed_in": "r²SCAN", "before_relaxation": {"source": "a calculated one from the Alexandria database", "space_group": "P2_1/c", "cell": {"a": 6.697, "b": 6.784, "c": 6.645, "beta": 109.25}, "sites": [["Zr", "4e", 0.3096, 0.1679, 0.4384], ["W", "2a", 0, 0, 0], ["W", "4e", 0.2537, 0.6613, 0.2509], ["Si", "4e", 0, 0.1317, 0.63], ["Si", "4e", 0.4162, 0.5435, 0.6402]]}}, "values": {"formation_energy_eV_per_atom": -0.559, "energy_above_hull_meV_per_atom": 13, "cohesive_energy_eV_per_atom": 6.55, "band_gap_eV": 0.0, "states_at_fermi_level_per_eV_per_atom": 0.52, "unenhanced_sommerfeld_coefficient_mJ_per_K2_per_mol_of_atoms": 1.24, "density_g_per_cm3": 10.01, "volume_Å3_per_atom": 15.6, "magnetic_order": "none", "formation_energy_with_spin_orbit_eV_per_atom": -0.543, "band_gap_with_spin_orbit_eV": 0.0, "states_at_fermi_level_with_spin_orbit_per_eV_per_atom": 0.53, "dimensions_of_bonding": 3, "is_polar": false, "nearest_neighbours_Å": {"Si–Si": 2.46, "W–Si": 2.49, "Zr–Si": 2.71}, "neighbours": {"Zr": "7 Si at 2.71 to 2.93 Å, 8 W at 3.14 to 3.61 Å and 3 Zr (1 at 3.32 and 2 at 3.48 Å)", "W1": "6 Si (2 at 2.60, 2 at 2.63 and 2 at 2.64 Å), 4 W (2 at 2.94 and 2 at 2.99 Å) and 4 Zr at 3.16 Å", "W2": "6 Si at 2.49 to 2.56 Å, 2 W at 2.94 and 2.99 Å and 6 Zr at 3.14 to 3.61 Å [2 more W at 3.51 Å]", "Si1": "1 Si at 2.46 Å, 5 W at 2.51 to 2.63 Å and 3 Zr (1 at 2.73, 1 at 2.77 and 1 at 2.81 Å)", "Si2": "4 W at 2.49 to 2.64 Å, 1 Si at 2.51 Å and 4 Zr at 2.71 to 2.93 Å"}, "lowest_mixture_of_other_formulas": [{"formula": "ZrWSi", "space_group": "Pnma", "share_of_atoms": 0.667, "formation_energy_eV_per_atom": -0.68, "structure_is_by_analogy": true}, {"formula": "WSi2", "space_group": "I4/mmm", "share_of_atoms": 0.333, "formation_energy_eV_per_atom": -0.312, "structure_is_from": "the Materials Project"}], "energy_above_that_mixture_meV_per_atom": -2}, "notes_on_the_results": {"notes": ["The crystal lies 13 meV per atom above another structure of this formula, one built by analogy with a form of Sc₂W₃Si₄, in space group Pnma. That structure has a formation energy of −0.571 eV per atom and 15.6 Å³ per atom, and is listed with 36 atoms in its primitive cell. On its own mesh of k-points, that structure's gap is zero in r²SCAN.", "The relaxed crystal is itself among the listed phases, one from Alexandria.", "No lower state came from starting with parallel or opposed spins."]}, "run_times": {"relaxation_and_ground_state": ["The learned potential PET-MAD, first guess at the structure, which DFT may not use (18 atoms): 17 s on 4 vCPUs (AMD EPYC).", "Our DFT code, r²SCAN single point (18 atoms, 36 k-points, spin-polarised): 23 s on 4 vCPUs (Intel Xeon).", "Our DFT code, r²SCAN single point, 12 runs: from 7 s (18 atoms, 126 k-points, light settings) to 32 s (36 atoms, 72 k-points, spin-polarised, light settings) on 16 vCPUs, summing to 3.5 min.", "Our DFT code, r²SCAN relaxation (18 atoms, 150 k-points, 5 steps): 18 s on 16 vCPUs (Intel Xeon).", "Our DFT code, r²SCAN single point with band energies (18 atoms, 150 k-points, bands at 246 k-points): 26 s on 16 vCPUs (Intel Xeon).", "Our DFT code, r²SCAN single point with density of states (18 atoms, 72 k-points, 576-point k-mesh for the density of states): 16 s on 16 vCPUs (Intel Xeon).", "Our DFT code, r²SCAN+SOC single point with density of states (18 atoms, 72 k-points, 576-point k-mesh for the density of states): 66 s on 16 vCPUs (Intel Xeon).", "Together these used 91 vCPU-minutes."]}}